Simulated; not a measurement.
{"series": "Ions by the loss of X from Mn(CO)4X, in the gas", "what_changes": "the ligand X", "about": "These values are gathered from the members' own records, and the series may have further members that aren't given here. A pair of members is compared in the methods that have both. The methods disagree on it if two put it in opposite orders, each by more than any stated margin, and it's otherwise too close to tell if one is within that margin. Signs are counted likewise. A percentage is null where the mean size is within the margin. Agreement between methods doesn't show that they're right.", "quantities": [{"quantity": "the threshold at 0 K of dissociative attachment, with the electron on what is lost, in eV", "methods_and_checks": ["A threshold is the least energy that an electron has to bring for the parts at rest, with no barrier or resonance calculated, and a negative one means that the step gives out energy. Single points in PySCF, in a triple-zeta basis with diffuse functions (quadruple zeta for CCSD(T)), on ωB97X-D3(BJ) structures, with a shared spin–orbit shift and, unless the value is vertical, zero-point energy. A member may never have been made. Each ion has the lowest form that any start reached. Other isomers weren't searched for, and may lie lower. Thresholds of attachment aren't checked against measurements."], "members": [{"member": "e⁻ + MnH(CO)4 → Mn(CO)4 + H⁻ (X = H)", "note": "The quartet of Mn(CO)4 lies too close to its doublet to be sure of its spin. In the reference determinant of B2GP-PLYP-D3(BJ), Mn(CO)4 is a mixture of spins (⟨S²⟩ is 1.08, against 0.75 for a pure doublet), which makes B2GP-PLYP-D3(BJ) less sure.", "ωB97M-V": 2.13, "PBE0-D3(BJ)": 1.98, "r²SCAN-D4": 2.02, "B2GP-PLYP-D3(BJ)": 2.51, "CCSD(T)": 2.27}, {"member": "e⁻ + MnMe(CO)4 → Mn(CO)4 + CH3⁻ (X = Me)", "note": "The quartet of Mn(CO)4 lies too close to its doublet to be sure of its spin. In the reference determinant of B2GP-PLYP-D3(BJ), Mn(CO)4 is a mixture of spins (⟨S²⟩ is 1.08, against 0.75 for a pure doublet), which makes B2GP-PLYP-D3(BJ) less sure.", "ωB97M-V": 2.29, "PBE0-D3(BJ)": 2.12, "r²SCAN-D4": 2.18, "B2GP-PLYP-D3(BJ)": 2.59}, {"member": "e⁻ + MnEt(CO)4 → Mn(CO)4 + C2H5⁻ (X = Et)", "note": "MnEt(CO)4 has 1 further Mn–C contact at a bonding distance (2.24 Å) and 1 further Mn–H contact at a bonding distance (1.76 Å). The double hybrid lies 0.64 eV outside the other functionals' range for this value. Either side may be wrong, as where one determinant describes a species badly. The quartet of Mn(CO)4 lies too close to its doublet to be sure of its spin. Its own record has more doubts.", "ωB97M-V": 2.92, "PBE0-D3(BJ)": 2.78, "r²SCAN-D4": 2.93, "B2GP-PLYP-D3(BJ)": 3.57}, {"member": "e⁻ + Mn(CF3)(CO)4 → Mn(CO)4 + CF3⁻ (X = CF3, trifluoromethyl)", "note": "The quartet of Mn(CO)4 lies too close to its doublet to be sure of its spin. In the reference determinant of B2GP-PLYP-D3(BJ), Mn(CO)4 is a mixture of spins (⟨S²⟩ is 1.08, against 0.75 for a pure doublet), which makes B2GP-PLYP-D3(BJ) less sure.", "ωB97M-V": 1.16, "PBE0-D3(BJ)": 0.95, "r²SCAN-D4": 1.09, "B2GP-PLYP-D3(BJ)": 1.26}, {"member": "e⁻ + Mn(SiH3)(CO)4 → Mn(CO)4 + SiH3⁻ (X = SiH3, silyl)", "note": "The quartet of Mn(CO)4 lies too close to its doublet to be sure of its spin. In the reference determinant of B2GP-PLYP-D3(BJ), Mn(CO)4 is a mixture of spins (⟨S²⟩ is 1.08, against 0.75 for a pure doublet), which makes B2GP-PLYP-D3(BJ) less sure.", "ωB97M-V": 1.22, "PBE0-D3(BJ)": 1.1, "r²SCAN-D4": 1.16, "B2GP-PLYP-D3(BJ)": 1.78}, {"member": "e⁻ + MnCl(CO)4 → Mn(CO)4 + Cl⁻ (X = Cl)", "note": "The quartet of Mn(CO)4 lies too close to its doublet to be sure of its spin. In the reference determinant of B2GP-PLYP-D3(BJ), Mn(CO)4 is a mixture of spins (⟨S²⟩ is 1.08, against 0.75 for a pure doublet), which makes B2GP-PLYP-D3(BJ) less sure.", "ωB97M-V": 0.45, "PBE0-D3(BJ)": 0.18, "r²SCAN-D4": 0.23, "B2GP-PLYP-D3(BJ)": 0.43}, {"member": "e⁻ + MnBr(CO)4 → Mn(CO)4 + Br⁻ (X = Br)", "note": "The quartet of Mn(CO)4 lies too close to its doublet to be sure of its spin. In the reference determinant of B2GP-PLYP-D3(BJ), Mn(CO)4 is a mixture of spins (⟨S²⟩ is 1.08, against 0.75 for a pure doublet), which makes B2GP-PLYP-D3(BJ) less sure.", "ωB97M-V": 0.22, "PBE0-D3(BJ)": -0.03, "r²SCAN-D4": 0.01, "B2GP-PLYP-D3(BJ)": 0.25}, {"member": "e⁻ + MnI(CO)4 → Mn(CO)4 + I⁻ (X = I)", "note": "The quartet of Mn(CO)4 lies too close to its doublet to be sure of its spin. In the reference determinant of B2GP-PLYP-D3(BJ), Mn(CO)4 is a mixture of spins (⟨S²⟩ is 1.08, against 0.75 for a pure doublet), which makes B2GP-PLYP-D3(BJ) less sure.", "ωB97M-V": -0.06, "PBE0-D3(BJ)": -0.25, "r²SCAN-D4": -0.22, "B2GP-PLYP-D3(BJ)": 0.11}], "agreement": {"margin": 0.05, "all methods": {"on_each_member's_sign": {"agree": 6, "disagree": 1, "too_close_to_tell": 1}, "on_each_pair's_order": {"agree": 28, "disagree": 0}}, "PBE0-D3(BJ) against ωB97M-V": {"on_each_member's_sign": {"agree": 7, "disagree": 0, "too_close_to_tell": 1}, "on_each_pair's_order": {"agree": 28, "disagree": 0}, "mean_difference": -0.187, "mean_absolute_difference_as_percent_of_the_mean_size": 14.4, "mean_absolute_difference_in_changes_between_members_as_percent_of_their_mean_size": 5.0}, "r²SCAN-D4 against ωB97M-V": {"on_each_member's_sign": {"agree": 7, "disagree": 0, "too_close_to_tell": 1}, "on_each_pair's_order": {"agree": 28, "disagree": 0}, "mean_difference": -0.116, "mean_absolute_difference_as_percent_of_the_mean_size": 9.1, "mean_absolute_difference_in_changes_between_members_as_percent_of_their_mean_size": 7.2}, "B2GP-PLYP-D3(BJ) against ωB97M-V": {"on_each_member's_sign": {"agree": 7, "disagree": 1}, "on_each_pair's_order": {"agree": 28, "disagree": 0}, "mean_difference": 0.271, "mean_absolute_difference_as_percent_of_the_mean_size": 21.1, "mean_absolute_difference_in_changes_between_members_as_percent_of_their_mean_size": 22.9}}}, {"quantity": "the threshold at 0 K of dissociative ionisation, in eV", "methods_and_checks": ["A threshold is the least energy that an electron has to bring for the parts at rest, with no barrier or resonance calculated, and a negative one means that the step gives out energy. Single points in PySCF, in a triple-zeta basis with diffuse functions (quadruple zeta for CCSD(T)), on ωB97X-D3(BJ) structures, with a shared spin–orbit shift and, unless the value is vertical, zero-point energy. A member may never have been made. Each ion has the lowest form that any start reached. Other isomers weren't searched for, and may lie lower. The check that follows covers only the members that are marked as within it. On 16 measured thresholds of dissociative ionisation (of halomethanes, three hydrides and three carbonyls), ωB97M-V is off by a mean of 0.25 eV (2.1%), which passes the limit of 3% that was set beforehand, as do its trends."], "members": [{"member": "e⁻ + MnH(CO)4 → Mn(CO)4⁺ + H + 2 e⁻ (X = H)", "note": "The methods disagree on the spin of Mn(CO)4⁺: the triplet is lower in r²SCAN-D4 and B2GP-PLYP-D3(BJ), by up to 0.14 eV. The relaxed Mn(CO)4⁺ is taken as the quintet in every method. The methods disagree on the spin of Mn(CO)4⁺: the singlet is lower in r²SCAN-D4, by up to 0.07 eV. The relaxed Mn(CO)4⁺ is taken as the quintet in every method. Its own record has more doubts.", "ωB97M-V": 9.35, "PBE0-D3(BJ)": 9.64, "r²SCAN-D4": 10.62, "B2GP-PLYP-D3(BJ)": 10.76, "CCSD(T)": 10.11}, {"member": "e⁻ + MnMe(CO)4 → Mn(CO)4⁺ + CH3 + 2 e⁻ (X = Me)", "note": "The methods disagree on the spin of Mn(CO)4⁺: the triplet is lower in r²SCAN-D4 and B2GP-PLYP-D3(BJ), by up to 0.14 eV. The relaxed Mn(CO)4⁺ is taken as the quintet in every method. The methods disagree on the spin of Mn(CO)4⁺: the singlet is lower in r²SCAN-D4, by up to 0.07 eV. The relaxed Mn(CO)4⁺ is taken as the quintet in every method. Its own record has more doubts.", "ωB97M-V": 8.8, "PBE0-D3(BJ)": 9.12, "r²SCAN-D4": 9.97, "B2GP-PLYP-D3(BJ)": 10.29}, {"member": "e⁻ + MnEt(CO)4 → Mn(CO)4⁺ + C2H5 + 2 e⁻ (X = Et)", "note": "MnEt(CO)4 has 1 further Mn–C contact at a bonding distance (2.24 Å) and 1 further Mn–H contact at a bonding distance (1.76 Å). The methods disagree on the spin of Mn(CO)4⁺: the triplet is lower in r²SCAN-D4 and B2GP-PLYP-D3(BJ), by up to 0.14 eV. The relaxed Mn(CO)4⁺ is taken as the quintet in every method. The methods disagree on the spin of Mn(CO)4⁺: the singlet is lower in r²SCAN-D4, by up to 0.07 eV. The relaxed Mn(CO)4⁺ is taken as the quintet in every method. Its own record has more doubts.", "ωB97M-V": 9.14, "PBE0-D3(BJ)": 9.46, "r²SCAN-D4": 10.4, "B2GP-PLYP-D3(BJ)": 10.97}, {"member": "e⁻ + Mn(CF3)(CO)4 → Mn(CO)4⁺ + CF3 + 2 e⁻ (X = CF3, trifluoromethyl)", "note": "The methods disagree on the spin of Mn(CO)4⁺: the triplet is lower in r²SCAN-D4 and B2GP-PLYP-D3(BJ), by up to 0.14 eV. The relaxed Mn(CO)4⁺ is taken as the quintet in every method. The methods disagree on the spin of Mn(CO)4⁺: the singlet is lower in r²SCAN-D4, by up to 0.07 eV. The relaxed Mn(CO)4⁺ is taken as the quintet in every method.", "ωB97M-V": 9.46, "PBE0-D3(BJ)": 9.51, "r²SCAN-D4": 10.51, "B2GP-PLYP-D3(BJ)": 10.66}, {"member": "e⁻ + Mn(SiH3)(CO)4 → Mn(CO)4⁺ + SiH3 + 2 e⁻ (X = SiH3, silyl)", "note": "The methods disagree on the spin of Mn(CO)4⁺: the triplet is lower in r²SCAN-D4 and B2GP-PLYP-D3(BJ), by up to 0.14 eV. The relaxed Mn(CO)4⁺ is taken as the quintet in every method. The methods disagree on the spin of Mn(CO)4⁺: the singlet is lower in r²SCAN-D4, by up to 0.07 eV. The relaxed Mn(CO)4⁺ is taken as the quintet in every method. Its own record has more doubts.", "ωB97M-V": 9.13, "PBE0-D3(BJ)": 9.48, "r²SCAN-D4": 10.35, "B2GP-PLYP-D3(BJ)": 10.77}, {"member": "e⁻ + MnCl(CO)4 → Mn(CO)4⁺ + Cl + 2 e⁻ (X = Cl)", "note": "The methods disagree on the spin of Mn(CO)4⁺: the triplet is lower in r²SCAN-D4 and B2GP-PLYP-D3(BJ), by up to 0.14 eV. The relaxed Mn(CO)4⁺ is taken as the quintet in every method. The methods disagree on the spin of Mn(CO)4⁺: the singlet is lower in r²SCAN-D4, by up to 0.07 eV. The relaxed Mn(CO)4⁺ is taken as the quintet in every method.", "ωB97M-V": 10.5, "PBE0-D3(BJ)": 10.77, "r²SCAN-D4": 11.72, "B2GP-PLYP-D3(BJ)": 11.69}, {"member": "e⁻ + MnBr(CO)4 → Mn(CO)4⁺ + Br + 2 e⁻ (X = Br)", "note": "The methods disagree on the spin of Mn(CO)4⁺: the triplet is lower in r²SCAN-D4 and B2GP-PLYP-D3(BJ), by up to 0.14 eV. The relaxed Mn(CO)4⁺ is taken as the quintet in every method. The methods disagree on the spin of Mn(CO)4⁺: the singlet is lower in r²SCAN-D4, by up to 0.07 eV. The relaxed Mn(CO)4⁺ is taken as the quintet in every method. Its own record has more doubts.", "ωB97M-V": 9.91, "PBE0-D3(BJ)": 10.3, "r²SCAN-D4": 11.25, "B2GP-PLYP-D3(BJ)": 11.23}, {"member": "e⁻ + MnI(CO)4 → Mn(CO)4⁺ + I + 2 e⁻ (X = I)", "note": "The methods disagree on the spin of Mn(CO)4⁺: the triplet is lower in r²SCAN-D4 and B2GP-PLYP-D3(BJ), by up to 0.14 eV. The relaxed Mn(CO)4⁺ is taken as the quintet in every method. The methods disagree on the spin of Mn(CO)4⁺: the singlet is lower in r²SCAN-D4, by up to 0.07 eV. The relaxed Mn(CO)4⁺ is taken as the quintet in every method. Its own record has more doubts.", "ωB97M-V": 9.33, "PBE0-D3(BJ)": 9.79, "r²SCAN-D4": 10.7, "B2GP-PLYP-D3(BJ)": 10.77}], "agreement": {"margin": 0.05, "all methods": {"on_each_member's_sign": {"agree": 8, "disagree": 0}, "on_each_pair's_order": {"agree": 18, "disagree": 6, "too_close_to_tell": 4}}, "PBE0-D3(BJ) against ωB97M-V": {"on_each_member's_sign": {"agree": 8, "disagree": 0}, "on_each_pair's_order": {"agree": 22, "disagree": 2, "too_close_to_tell": 4}, "mean_difference": 0.306, "mean_absolute_difference_as_percent_of_the_mean_size": 3.2, "mean_absolute_difference_in_changes_between_members_as_percent_of_their_mean_size": 21.8}, "r²SCAN-D4 against ωB97M-V": {"on_each_member's_sign": {"agree": 8, "disagree": 0}, "on_each_pair's_order": {"agree": 24, "disagree": 2, "too_close_to_tell": 2}, "mean_difference": 1.24, "mean_absolute_difference_as_percent_of_the_mean_size": 13.1, "mean_absolute_difference_in_changes_between_members_as_percent_of_their_mean_size": 19.5}, "B2GP-PLYP-D3(BJ) against ωB97M-V": {"on_each_member's_sign": {"agree": 8, "disagree": 0}, "on_each_pair's_order": {"agree": 18, "disagree": 6, "too_close_to_tell": 4}, "mean_difference": 1.44, "mean_absolute_difference_as_percent_of_the_mean_size": 15.2, "mean_absolute_difference_in_changes_between_members_as_percent_of_their_mean_size": 43.0}}}, {"quantity": "the threshold at 0 K of dissociative attachment, with the electron on what remains, in eV", "methods_and_checks": ["A threshold is the least energy that an electron has to bring for the parts at rest, with no barrier or resonance calculated, and a negative one means that the step gives out energy. Single points in PySCF, in a triple-zeta basis with diffuse functions (quadruple zeta for CCSD(T)), on ωB97X-D3(BJ) structures, with a shared spin–orbit shift and, unless the value is vertical, zero-point energy. A member may never have been made. Each ion has the lowest form that any start reached. Other isomers weren't searched for, and may lie lower. Thresholds of attachment aren't checked against measurements."], "members": [{"member": "e⁻ + MnH(CO)4 → Mn(CO)4⁻ + H (X = H)", "note": "ωB97M-V is 0.39 eV from CCSD(T) for this value, so the main value is unsure. The double hybrid lies 0.72 eV outside the other functionals' range for this value. Either side may be wrong, as where one determinant describes a species badly.", "ωB97M-V": 0.93, "PBE0-D3(BJ)": 0.41, "r²SCAN-D4": 0.19, "B2GP-PLYP-D3(BJ)": -0.53, "CCSD(T)": 0.55}, {"member": "e⁻ + MnMe(CO)4 → Mn(CO)4⁻ + CH3 (X = Me)", "note": "ωB97M-V lies 0.49 eV outside the other functionals' range for this value, so the main value is unsure. In smaller compounds of transition metals where it did so, CCSD(T) usually lay towards the others.", "ωB97M-V": 0.38, "PBE0-D3(BJ)": -0.11, "r²SCAN-D4": -0.46, "B2GP-PLYP-D3(BJ)": -1.0}, {"member": "e⁻ + MnEt(CO)4 → Mn(CO)4⁻ + C2H5 (X = Et)", "note": "MnEt(CO)4 has 1 further Mn–C contact at a bonding distance (2.24 Å) and 1 further Mn–H contact at a bonding distance (1.76 Å). ωB97M-V lies 0.48 eV outside the other functionals' range for this value, so the main value is unsure. In smaller compounds of transition metals where it did so, CCSD(T) usually lay towards the others.", "ωB97M-V": 0.72, "PBE0-D3(BJ)": 0.24, "r²SCAN-D4": -0.02, "B2GP-PLYP-D3(BJ)": -0.32}, {"member": "e⁻ + Mn(CF3)(CO)4 → Mn(CO)4⁻ + CF3 (X = CF3, trifluoromethyl)", "note": "ωB97M-V lies 0.76 eV outside the other functionals' range for this value, so the main value is unsure. In smaller compounds of transition metals where it did so, CCSD(T) usually lay towards the others. The double hybrid lies 0.72 eV outside the other functionals' range for this value. Either side may be wrong, as where one determinant describes a species badly.", "ωB97M-V": 1.04, "PBE0-D3(BJ)": 0.29, "r²SCAN-D4": 0.08, "B2GP-PLYP-D3(BJ)": -0.63}, {"member": "e⁻ + Mn(SiH3)(CO)4 → Mn(CO)4⁻ + SiH3 (X = SiH3, silyl)", "note": "ωB97M-V lies 0.45 eV outside the other functionals' range for this value, so the main value is unsure. In smaller compounds of transition metals where it did so, CCSD(T) usually lay towards the others.", "ωB97M-V": 0.71, "PBE0-D3(BJ)": 0.26, "r²SCAN-D4": -0.07, "B2GP-PLYP-D3(BJ)": -0.52}, {"member": "e⁻ + MnCl(CO)4 → Mn(CO)4⁻ + Cl (X = Cl)", "note": "ωB97M-V lies 0.54 eV outside the other functionals' range for this value, so the main value is unsure. In smaller compounds of transition metals where it did so, CCSD(T) usually lay towards the others. The double hybrid lies 0.90 eV outside the other functionals' range for this value. Either side may be wrong, as where one determinant describes a species badly.", "ωB97M-V": 2.08, "PBE0-D3(BJ)": 1.54, "r²SCAN-D4": 1.29, "B2GP-PLYP-D3(BJ)": 0.4}, {"member": "e⁻ + MnBr(CO)4 → Mn(CO)4⁻ + Br (X = Br)", "note": "ωB97M-V lies 0.42 eV outside the other functionals' range for this value, so the main value is unsure. In smaller compounds of transition metals where it did so, CCSD(T) usually lay towards the others. The double hybrid lies 0.89 eV outside the other functionals' range for this value. Either side may be wrong, as where one determinant describes a species badly.", "ωB97M-V": 1.49, "PBE0-D3(BJ)": 1.07, "r²SCAN-D4": 0.83, "B2GP-PLYP-D3(BJ)": -0.06}, {"member": "e⁻ + MnI(CO)4 → Mn(CO)4⁻ + I (X = I)", "note": "ωB97M-V lies 0.35 eV outside the other functionals' range for this value, so the main value is unsure. In smaller compounds of transition metals where it did so, CCSD(T) usually lay towards the others. The double hybrid lies 0.79 eV outside the other functionals' range for this value. Either side may be wrong, as where one determinant describes a species badly.", "ωB97M-V": 0.91, "PBE0-D3(BJ)": 0.57, "r²SCAN-D4": 0.28, "B2GP-PLYP-D3(BJ)": -0.52}], "agreement": {"margin": 0.05, "all methods": {"on_each_member's_sign": {"agree": 1, "disagree": 7}, "on_each_pair's_order": {"agree": 18, "disagree": 6, "too_close_to_tell": 4}}, "PBE0-D3(BJ) against ωB97M-V": {"on_each_member's_sign": {"agree": 7, "disagree": 1}, "on_each_pair's_order": {"agree": 22, "disagree": 2, "too_close_to_tell": 4}, "mean_difference": -0.499, "mean_absolute_difference_as_percent_of_the_mean_size": 48.3, "mean_absolute_difference_in_changes_between_members_as_percent_of_their_mean_size": 22.0}, "r²SCAN-D4 against ωB97M-V": {"on_each_member's_sign": {"agree": 5, "disagree": 2, "too_close_to_tell": 1}, "on_each_pair's_order": {"agree": 24, "disagree": 2, "too_close_to_tell": 2}, "mean_difference": -0.768, "mean_absolute_difference_as_percent_of_the_mean_size": 74.3, "mean_absolute_difference_in_changes_between_members_as_percent_of_their_mean_size": 20.3}, "B2GP-PLYP-D3(BJ) against ωB97M-V": {"on_each_member's_sign": {"agree": 1, "disagree": 7}, "on_each_pair's_order": {"agree": 18, "disagree": 6, "too_close_to_tell": 4}, "mean_difference": -1.43, "mean_absolute_difference_as_percent_of_the_mean_size": 138.5, "mean_absolute_difference_in_changes_between_members_as_percent_of_their_mean_size": 43.0}}}]}